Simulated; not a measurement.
{"formula": "Pd3GeBi2", "space_group": "Cmc2_1", "property": "electric field gradients and quadrupole couplings", "method": {"name": "r²SCAN", "program": "our DFT code", "known_error": "In our tests on 74 crystals, 83 quadrupole couplings of various elements lay typically 10% from the measured ones, and within 25% four times in five, though small ones can be far off."}, "notes": ["The gradients are for atoms at rest. Vzz is the tensor's principal value of largest size. A coupling is the size of eQVzz/h, for the isotope's tabulated quadrupole moment Q (Stone, IAEA, INDC(NDS)-0833, 2021, and for Bi arXiv:2503.19488). A site's number counts its element's sites in the structure's order. The gradients are calculated with harder PAW data than usual, which can change the gradients at elements other than Bi by about a tenth.", "Spin–orbit coupling is left out, which can move the gradients at and beside Bi. In our tests it moved some heavy elements' by next to nothing, and Bi's in Bi₂Se₃ by over half."], "caution": "Some of these results are doubtful; see the notes after them.", "values": {"sites": {"Pd1": {"Vzz_1e21_V_per_m2": 1.82, "asymmetry": 0.9, "isotope": "105Pd", "quadrupole_coupling_size_MHz": 29.1, "highest_NQR_line_MHz": 7.81}, "Pd2": {"Vzz_1e21_V_per_m2": -1.94, "asymmetry": 0.57, "isotope": "105Pd", "quadrupole_coupling_size_MHz": 31.0, "highest_NQR_line_MHz": 8.8}, "Ge": {"Vzz_1e21_V_per_m2": 6.14, "asymmetry": 0.96, "isotope": "73Ge", "quadrupole_coupling_size_MHz": 29.1, "highest_NQR_line_MHz": 4.46}, "Bi": {"Vzz_1e21_V_per_m2": 38.5, "asymmetry": 0.65, "Vzz_axis": "at 75° to its shortest bond (to Pd)", "isotope": "209Bi", "quadrupole_coupling_size_MHz": 393, "highest_NQR_line_MHz": 63.1}}}, "structure": {"cell": {"a": 12.043, "b": 6.871, "c": 5.893}, "sites": [["Pd", "4a", 0, 0.0561, 0], ["Pd", "8b", 0.1216, 0.4524, 0.0223], ["Ge", "4a", 0, 0.3, 0.3197], ["Bi", "8b", 0.172, 0.1707, 0.6989]], "relaxed_in": "r²SCAN", "starting_structure": "a calculated one from the Alexandria database"}, "ground_state": {"method": "r²SCAN", "program": "our DFT code", "energy_above_hull_meV_per_atom": 40, "magnetic_order": "none"}, "notes_on_the_results": {"notes": ["By Löwdin's projections, Bi's p orbital along the axis of Vzz holds 0.93 electrons, and the two across it 1.09 each on average. These counts move charge from anions to cations, so they compare only between sites with like neighbours, and to about 0.03 electron. In our tests an imbalance of under 0.2 electron followed the gradient poorly.", "The gradient at Pd1 and Pd2 is what is left of large parts that cancel. In our repeats of gradients over 0.3 × 10²¹ V/m² that passed our other checks, our DFT code's and VASP's sizes differed by over a quarter at 3 of 36 sites of Pd and 12 of 55 of Pt.", "At Pd1, Pd2 and Ge, a coarser mesh of k-points may change the gradient by up to a quarter, or by 0.04 × 10²¹ V/m² where it is small.", "Where the asymmetry is near 1, Vzz's sign and axis say little.", "The remaining notes are on the crystal's structure and ground state.", "Spin–orbit coupling takes the ground state's density of states at the Fermi level from 0.31 to 0.38 per eV per atom."]}, "run_times": {"this_property": ["Our DFT code, r²SCAN single point with electric field gradients (12 atoms, 768 k-points, 800 eV cutoff): 63 s on 16 vCPUs (AMD EPYC).", "Our DFT code, r²SCAN single point with electric field gradients (12 atoms, 360 k-points, 800 eV cutoff): 2.1 min on 4 vCPUs (AMD EPYC).", "Our DFT code, r²SCAN single point (12 atoms, 360 k-points): 49 s on 4 vCPUs (AMD EPYC).", "Together these used 29 vCPU-minutes."]}}